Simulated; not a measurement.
{"formula": "BaAl2O(BO3)2", "space_group": "R32", "property": "surface energy and band edges", "of": {"face": "(0 1 -1 2)", "termination": "B, with O at 0.35 Å beneath it as cut"}, "method": {"name": "r²SCAN on a slab, with HSE06 for the band edges that are marked so", "program": "dft", "known_error": "In our tests on ten faces, ionisation energies were on average 0.4 eV off in HSE06 and 0.8 in r²SCAN, and up to 1.1 and 1.7 too low (MgO), and seven faces' affinities 0.3 and 0.4 eV off on average, and up to 0.9 and 1.2; the surface energy is untested."}, "notes": ["The band edges are the crystal's own, and leave out the face's states in the gap.", "The cut isn't flat, but goes round some atoms.", "The cut breaks 9.2 Ba–O (2.75 to 3.27 Å) and 4.6 B–O (1.37 Å) bonds per nm², for the two new faces together.", "The slab is bare and stoichiometric. A learned potential (PET-OMat) chose its cut and starting positions, from which r²SCAN relaxed it, with its middle held. A reconstruction may have been missed.", "The remaining notes are on the crystal's structure and ground state.", "The gap in r²SCAN is typically 20 to 30% too narrow, by our tests."], "caution": "Some of these results are doubtful; see the notes after them.", "values": {"surface_energy_J_per_m2": 1.4, "ionisation_energy_eV": 5.81, "electron_affinity_eV": 0.54, "ionisation_energy_hse06_eV": 6.6, "electron_affinity_hse06_eV": 0.21, "gap_at_face_eV": 3.59, "filled_surface_states_above_valence_top_eV": 0.77, "empty_surface_states_below_conduction_bottom_eV": 0.91, "tensile_surface_stress_averaged_over_directions_N_per_m": 0.1, "outer_atoms_move_out_from_slab_middle_A": {"B": -0.7}}, "structure": {"cell": {"a": 5.022, "c": 24.519}, "sites": [["Ba", "3a", 0, 0, 0], ["Al", "6c", 0, 0, 0.4315], ["B", "6c", 0, 0, 0.2632], ["O", "3b", 0, 0, 0.5], ["O", "18f", 0.0269, 0.5748, 0.9328]], "relaxed_in": "r²SCAN", "starting_structure": "a calculated one from the Materials Project", "slab": {"atoms": 60, "thickness_A": 20.5, "surface_cell": {"a": 5.02, "b": 8.67, "gamma": 90.0}}}, "ground_state": {"method": "r²SCAN", "program": "dft", "energy_above_hull_meV_per_atom": 18, "magnetic_order": "none"}, "notes_on_the_results": {"notes": ["The lowest of the face's empty states lies only 1.45 eV under the vacuum level, and so may reach well outside the face.", "The face's states suggest that broken B–O bonds are left dangling, and a face that rebonds can have a far lower energy and other band edges.", "The surface stress isn't converged with thickness: a thinner slab gives 0.4 N/m."]}, "run_times": {"this_property": ["The learned potential PET-OMat, first guess at the structure, which DFT may not use (12 atoms): 8 s on 4 vCPUs (Intel Xeon).", "The learned potential PET-OMat, screening and relaxations of candidate slabs, 3 runs (at most 128 atoms): from 2.0 min (1 face) to 9.5 min (12 faces) on 16 vCPUs, summing to 15 min.", "r²SCAN relaxation in a fixed cell, 6 runs (8 k-points, cell with vacuum): from 22 s (36 atoms, 6 steps) to 1.7 min (72 atoms, 14 steps) on 16 vCPUs, summing to 5.0 min.", "r²SCAN single point, 8 runs: from 12 s (12 atoms, 56 k-points) to 57 s (48 atoms, 6 k-points, cell with vacuum) on 4 vCPUs, summing to 4.3 min.", "r²SCAN single point, 4 runs (cell with vacuum): from 19 s (36 atoms, 12 k-points) to 35 s (72 atoms, 12 k-points) on 16 vCPUs (AMD EPYC), summing to 1.8 min.", "r²SCAN single point with band energies, 3 runs (cell with vacuum): from 64 s (60 atoms, 8 k-points, bands at 18 k-points) to 89 s (72 atoms, 12 k-points, bands at 22 k-points) on 16 vCPUs (AMD EPYC), summing to 3.6 min.", "r²SCAN single point with band energies (12 atoms, 32 k-points, bands at 1 k-point): 7 s on 4 vCPUs (AMD EPYC).", "HSE06 single point with band energies (12 atoms, 32 k-points, bands at 1 k-point): 11 s on 16 vCPUs (Intel Xeon).", "HSE06 single point, 3 runs (6 k-points, cell with vacuum): from 4.8 min (36 atoms) to 13 min (48 atoms) on 16 vCPUs (AMD EPYC), summing to 27 min.", "Together these used 14 vCPU-hours.", "These runs were for 3 cuts of its faces together."]}}